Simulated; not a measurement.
{"formula": "Ba2AgP2", "space_group": "C2/m", "property": "relaxed structure and formation energy", "method": {"name": "r²SCAN+rVV10", "program": "dft"}, "notes": ["A learned potential took the relaxation's first steps, and DFT finished it. No distortion of lower symmetry was looked for, except any that an order of spins or orbitals brings, so the crystal may be unstable against one.", "The hull is built from a list of measured and predicted phases of these elements, in the same method. Most of those were relaxed by a learned potential and then loosely by DFT, which in a few left the potential's cell as it was.", "In our tests the cohesive energies of 22 transition metals missed by 0.4 eV per atom on average, and a compound carries its elements' errors in proportion.", "A label such as Ba1 counts that element's sites, in the structure's order.", "The formation energy is relative to bcc Ba, fcc Ag and black P (measured enthalpies usually start from red P or else from white P, which lies higher).", "Our list of phases has no other structure of this formula, so none was compared."], "caution": "Some of these results are doubtful; see the notes after them.", "structure": {"cell": {"a": 11.709, "b": 4.44, "c": 11.238, "beta": 109.41}, "sites": [["Ba", "4i", 0.0872, 0, 0.408], ["Ba", "4i", 0.2995, 0, 0.8516], ["Ag", "4i", 0.426, 0, 0.1748], ["P", "4i", 0.0401, 0, 0.9216], ["P", "4i", 0.3446, 0, 0.3568]], "relaxed_in": "r²SCAN+rVV10", "before_relaxation": {"source": "a calculated one from the Alexandria database", "space_group": "C2/m", "cell": {"a": 11.885, "b": 4.492, "c": 11.327, "beta": 109.4}, "sites": [["Ba", "4i", 0.0894, 0, 0.4088], ["Ba", "4i", 0.2979, 0, 0.8514], ["Ag", "4i", 0.4273, 0, 0.1757], ["P", "4i", 0.0386, 0, 0.9211], ["P", "4i", 0.3449, 0, 0.3571]]}}, "values": {"formation_energy_eV_per_atom": -0.984, "energy_above_hull_meV_per_atom": 50, "cohesive_energy_eV_per_atom": 3.93, "band_gap_eV": 0.09, "gap_is_direct": true, "least_direct_gap_eV": 0.09, "density_g_per_cm3": 5.36, "volume_Å3_per_atom": 27.55, "magnetic_order": "none", "dimensions_of_bonding": 3, "is_polar": false, "nearest_neighbours_Å": {"P–P": 2.26, "Ag–P": 2.53, "Ba–P": 3.25}, "neighbours": {"Ba1": "6 P (1 at 3.25, 2 at 3.34 and 3 at 3.50 Å), 1 Ba at 3.36 Å and 2 Ag at 3.47 Å [BaP₆ trigonal prism]", "Ba2": "7 P at 3.26 to 3.47 Å and 4 Ag (1 at 3.32, 2 at 3.39 and 1 at 3.44 Å)", "Ag": "3 P (1 at 2.53 and 2 at 2.56 Å) [AgP₃ trigonal plane]", "P1": "1 P at 2.26 Å, 2 Ag at 2.56 Å and 6 Ba at 3.38 to 3.50 Å", "P2": "1 Ag at 2.53 Å and 7 Ba at 3.25 to 3.50 Å"}, "lowest_mixture_of_other_formulas": [{"formula": "BaAgP", "space_group": "P6_3/mmc", "share_of_atoms": 0.6, "formation_energy_eV_per_atom": -0.892, "structure_is_from": "the Materials Project"}, {"formula": "Ba5P4", "space_group": "Cmce", "share_of_atoms": 0.225, "formation_energy_eV_per_atom": -1.291, "structure_is_from": "the Materials Project"}, {"formula": "Ba3P4", "space_group": "Fdd2", "share_of_atoms": 0.175, "formation_energy_eV_per_atom": -1.186, "structure_is_from": "the Materials Project"}], "energy_above_that_mixture_meV_per_atom": 50}, "notes_on_the_results": {"notes": ["With a gap as narrow as this crystal's, r²SCAN+rVV10 can put the wrong valley lowest, as it does in Ge.", "Through its 6 P, Ba1 shares faces with 2 Ba, edges with 9 Ba and 2 Ag, and corners with 10 Ba (Ba–P–Ba 136 to 162°) and 3 Ag. Through its 7 P, Ba2 shares faces with 4 Ba, edges with 7 Ba and 4 Ag, and corners with 10 Ba and 4 Ag. Through its 3 P, Ag shares edges with 6 Ba, and corners with 7 Ba and 2 Ag (Ag–P–Ag 120°).", "No moments survive from a start with parallel spins.", "The band gap is direct, at the zone-boundary point k = (1, 0, 0). Here k is in the reciprocal axes of the conventional cell.", "In r²SCAN+rVV10, a gap as narrow as this crystal's is often half the real one, or less."], "on_the_method": {"known_error": "On compounds with a large volume per atom in our tests, it missed measured formation enthalpies by 0.06 eV per atom and volumes by 1.7% on average. Its competing phases and elements may have used any of our builds. Put on one zero, their energies agreed within 0.13 meV per atom in nine of ten, but about one magnetic run in fifty ended in another state."}}, "run_times": {"relaxation_and_ground_state": ["The learned potential PET-MAD, first guess at the structure, which DFT may not use (10 atoms): 15 s on 4 vCPUs (AMD EPYC).", "r²SCAN+rVV10 single point, 2 runs (10 atoms): 13 s (36 k-points, spin-polarised) and 13 s (120 k-points, light settings) on 4 vCPUs (AMD EPYC).", "r²SCAN+rVV10 single point, 2 runs (10 atoms): 9 s (120 k-points, spin-polarised, light settings) and 16 s (400 k-points) on 16 vCPUs (AMD EPYC).", "r²SCAN+rVV10 relaxation (10 atoms, 180 k-points, 5 steps): 16 s on 16 vCPUs (AMD EPYC).", "r²SCAN+rVV10 single point with band energies, 2 runs (10 atoms, 180 k-points): 8 s (bands at 5 k-points) and 17 s (bands at 236 k-points) on 16 vCPUs (AMD EPYC).", "Together these used 20 vCPU-minutes."]}}